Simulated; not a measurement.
{"formula": "La15Y4Mg", "space_group": "P4/mmm", "property": "Bader charges", "method": {"name": "r²SCAN, with Bader's analysis of the density", "program": "our DFT code", "known_error": "In our tests on over 100 crystals, our DFT code's and VASP's mean charges of an element differed by 0.01 e in the median, and by about 0.3 e at most, in perchlorates, where our DFT code's match a calculation with all the electrons."}, "notes": ["Sites are numbered by element in the order of the structure's list, and are given only where an element's atoms differ by 0.05 e or more.", "A Bader charge is not an oxidation state: in a salt it's usually smaller, and in an alloy it also counts how the atoms share the space.", "Our own script averages the atoms' charges, and gives any maximum of the density on a bond between two like atoms of a non-metal or metalloid to those atoms.", "The remaining notes are on the crystal's structure and ground state.", "r²SCAN can give a metal moments that are too large, or that the real one lacks, and can choose the wrong order."], "caution": "Some of these results are doubtful; see the notes after them.", "structure": {"cell": {"a": 5.293, "c": 26.513}, "sites": [["La", "1a", 0, 0, 0], ["La", "2e", 0, 0.5, 0.5], ["La", "2g", 0, 0, 0.1974], ["La", "2g", 0, 0, 0.399], ["La", "4i", 0, 0.5, 0.0973], ["La", "4i", 0, 0.5, 0.2979], ["Y", "2h", 0.5, 0.5, 0.1972], ["Y", "2h", 0.5, 0.5, 0.3989], ["Mg", "1c", 0.5, 0.5, 0]], "relaxed_in": "r²SCAN", "starting_structure": "a calculated one from the Alexandria database"}, "values": {"mean_charges_e": null}, "ground_state": {"method": "r²SCAN", "program": "our DFT code", "energy_above_hull_meV_per_atom": 0, "magnetic_order": "antiferromagnetic"}, "notes_on_the_results": {"notes": ["A run for this analysis departs from the ground state's: the energy differs by over 25 meV per atom and a moment differs by 0.59 μB. So one of the two isn't converged, or they are in different states. For that reason its figures, which follow, don't count as the crystal's values.", "Bader charges, in e, as each element's mean: La +0.02, Y +0.09 and Mg −0.61.", "Where an element's atoms differ, their charges by site are: La1 +0.08, La2 −0.03, La3 +0.01, La4 +0.00, La5 +0.09 and La6 −0.04.", "The atoms' regions have mean volumes, in Å³, of: La 38.1, Y 34.5 and Mg 32.9."]}, "run_times": {"this_property": ["Our DFT code, r²SCAN single point with Bader charges (40 atoms, 144 k-points, spin-polarised): 14 min on 16 vCPUs (AMD EPYC).", "Our DFT code, r²SCAN single point with Bader charges (40 atoms, 144 k-points, spin-polarised): 24 min on 32 vCPUs (Intel Xeon).", "Together these used 16 vCPU-hours."]}}